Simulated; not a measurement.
{"material": "amorphous SiO₂/largely crystalline HfO₂ with an oxide layer of 50% Nd and 50% Sc, at 3.6×10¹⁴ cations/cm²", "family": "thinner and thicker dipole layers between amorphous silica and largely crystalline hafnia", "design": {"dopant": "Sc", "codopant": "Nd", "share": 50, "cations": 4}, "added_cations_1e14_per_cm2": {"Nd": 1.81, "Sc": 1.81}, "method": "Learned potentials made this structure. NEP89 quenched the two films, and PET-MAD relaxed them, and then, with every mass set to 25 u, melted the middle of the stack at 5000 K, held it at 3200 K for 4.5 ps, cooled it to 1400 K in 9 ps and then to 100 K, and relaxed it. r²SCAN in our DFT code at 500 eV (PAW, Γ point, dipole correction) then relaxed it for up to 12 steps, towards 0.12 eV/Å. Atoms tagged 0 stayed where the potentials put them, and those tagged 2 moved as one body. The undoped stacks' and crystalline oxides' values were calculated beforehand in our DFT code, with the same PAW files. A threshold shift is the vacuum step of a blank, which is the same stack with a layer of HfO₂, less this stack's. The learned potential is poor for open 4f shells, so it melted La in place of Nd, and only the DFT relaxation tells the two apart. There Nd is trivalent, with its 4f electrons held in the core, so their levels are left out of the gap. The blank's layer has as many cations as this one. What HSE06 adds to the blank is taken from a blank with eight. No cell was tested for whether bonds still join the silica to the hafnia.", "check_against_measurements": "At this dose the method failed its check. With La, Al and Y, mean shifts from the blank were 0.165 V off, where predicting no shift gives 0.166, though the three came out in the measured order. From the stack with no layer, which wasn't the check's zero, they were 0.05 V off. The measured values were interpolated or scaled from other doses, and the other elements and quantities are unchecked at this one. No measured shift was compared for Nd. Measured with Sc alone, in other stacks: −0.05 V for a whole film of its oxide, with fixed charge taken out (Adachi et al., ECS Transactions 11(4), 157, 2007).", "limits": "There is no silicon channel, gate metal or fixed charge, and the layer was put at the interface by hand. The potentials have no explicit long-range electrostatics. PET-MAD's energies favour large dipoles more than r²SCAN's do, so it probably exaggerates differences between layers. The slab's free faces can set its gap. The melt's height is fixed by an assumed volume for each oxide, which the added thickness mostly repeats.", "note": "This is one small glass. Its step scatters from glass to glass by 0.6 to 1.2 V, depending on the layer, so only the mean of many is a prediction. A state's shares are as our DFT code divides it among the atoms, and another division would give other shares.", "caution": "Some of these results are doubtful; see the notes after them.", "zero_of_the_shifts": "The blank only adds HfO₂ to HfO₂, which should shift nothing, yet its vacuum step lies 0.21 ± 0.05 V from that of the stack with no layer, for an unknown cause. So the zero of these shifts is unsure by about that much, and those from the blank were mostly more negative than the measured ones.", "threshold_shift_of_all_cells_V": {"mean": -0.239, "standard_error": 0.07, "cells": 127, "mean_from_the_stack_with_no_layer": -0.028}, "r2SCAN": {"vacuum_step_hafnia_less_silica_eV": -0.699, "slab_gap_eV": 4.37, "highest_filled_state_shares": {"O": 0.95, "Si": 0.0, "Hf": 0.05, "Sc": 0.0, "Nd": 0.0}, "lowest_empty_state_shares": {"O": 0.58, "Si": 0.11, "Hf": 0.11, "Sc": 0.01, "Nd": 0.19}, "threshold_shift_V": -0.872, "largest_force_left_eV_per_angstrom": 0.076, "dopants": {"Nd": {"effective_coordination_number": 5.43, "oxygen_bond_angstrom": 2.378, "share_of_its_oxygens_on_Si": 0.54, "share_of_its_oxygens_on_Hf": 0.62}, "Sc": {"effective_coordination_number": 4.96, "oxygen_bond_angstrom": 2.051, "share_of_its_oxygens_on_Si": 0.18, "share_of_its_oxygens_on_Hf": 0.91}}, "Si_O_Si_bridges": 43, "oxygens_on_one_Si": 10, "O_O_bonds": 0}, "structure_from_the_learned_potentials": {"cell_angstrom": [10.5, 10.5, 28.0], "elements": "O O O O O Si Si O O O O O O O Si O O Si O O O Si Si Si Si O O Si O O O Si O Si O O O O O O O Si O O O Si O Si O O Si Si O O Si O Si O O Si Si O O O Si O Si O O Si O Si Hf Hf Hf Hf Hf O O O O Hf O O Hf O Hf Hf Hf O O O O Hf O Hf O O O O O O O O O O O O O O O Hf Hf O Hf O Hf O O O Hf O Hf O O O O Hf O Hf O Hf Hf Hf O O O O O O O O O Hf O Sc O O O Sc O Nd O Nd", "tags": "1110111100111110000111101000101100000110110110000100000100101100011000012121212121222121221112221112222122112112122122121111221111112122122122111111111111", "positions_angstrom": [[3.93, 8.346, 13.413], [2.266, 4.391, 12.795], [2.116, 4.282, 10.169], [6.349, 4.383, 5.888], [7.047, 8.909, 9.465], [2.005, 3.408, 11.563], [2.88, 4.256, 14.321], [5.888, 5.216, 11.728], [3.03, 7.819, 6.24], [0.044, 4.913, 8.618], [10.336, 0.463, 9.978], [8.988, 1.435, 12.096], [7.7, 9.73, 11.86], [0.288, 10.024, 14.274], [3.955, 8.678, 11.864], [4.617, 9.996, 6.408], [5.6, 1.878, 5.894], [1.66, 4.864, 8.674], [2.139, 3.711, 7.642], [2.718, 5.709, 15.019], [7.618, 7.164, 11.402], [9.485, 9.225, 14.828], [2.507, 9.252, 9.49], [7.954, 4.515, 6.152], [6.132, 6.568, 10.945], [3.749, 8.804, 8.589], [10.024, 2.492, 7.574], [2.183, 3.877, 6.021], [6.785, 2.945, 9.938], [4.959, 3.397, 7.967], [8.311, 10.386, 14.318], [9.974, 1.766, 10.83], [3.728, 3.622, 5.591], [8.817, 10.15, 6.288], [9.662, 0.844, 5.556], [1.021, 2.878, 5.426], [1.15, 9.013, 8.587], [0.927, 0.902, 16.617], [6.319, 6.398, 9.329], [2.187, 6.271, 8.079], [0.546, 2.687, 11.619], [3.578, 1.012, 10.935], [5.723, 0.973, 8.367], [9.506, 8.553, 10.152], [2.593, 8.499, 10.934], [6.803, 7.678, 8.439], [1.872, 5.429, 5.613], [10.202, 9.527, 9.07], [5.679, 7.827, 7.27], [4.329, 10.294, 11.692], [5.149, 3.364, 6.34], [10.038, 2.383, 5.946], [9.385, 9.998, 7.789], [8.171, 4.303, 7.767], [5.798, 0.552, 6.784], [4.433, 2.15, 10.236], [9.48, 3.697, 8.516], [8.848, 3.365, 5.406], [7.401, 3.232, 14.84], [4.233, 8.568, 7.075], [7.997, 8.602, 10.766], [9.275, 2.991, 9.97], [7.244, 10.468, 6.405], [8.555, 5.945, 5.635], [9.135, 7.288, 6.355], [2.005, 3.057, 15.11], [5.548, 2.407, 9.111], [8.223, 7.359, 7.714], [0.26, 7.228, 6.532], [1.817, 6.752, 6.568], [8.934, 8.699, 5.553], [7.864, 0.477, 12.845], [0.975, 1.418, 22.158], [5.353, 5.026, 18.462], [3.57, 3.168, 21.073], [10.274, 8.634, 18.432], [8.818, 6.668, 21.05], [6.595, 4.95, 16.813], [2.453, 4.917, 20.778], [3.843, 6.746, 18.818], [7.698, 4.919, 20.765], [7.711, 3.277, 17.071], [4.94, 3.172, 22.546], [7.382, 10.162, 22.583], [6.234, 1.416, 22.169], [9.006, 10.141, 18.956], [3.57, 6.67, 21.07], [5.07, 1.569, 18.49], [8.816, 10.168, 21.049], [2.127, 3.166, 22.594], [5.838, 0.166, 14.98], [6.45, 6.817, 18.563], [3.975, 4.836, 17.034], [6.235, 4.918, 22.166], [10.185, 3.168, 22.525], [0.979, 4.916, 22.16], [9.238, 4.648, 16.788], [6.355, 3.214, 18.69], [3.889, 8.424, 16.815], [4.98, 1.424, 20.588], [4.98, 8.418, 20.586], [7.384, 6.668, 22.581], [2.125, 6.668, 22.587], [3.832, 10.071, 18.945], [7.699, 8.417, 20.762], [10.227, 1.421, 20.568], [3.824, 3.222, 19.016], [8.979, 3.123, 18.905], [10.228, 8.422, 20.57], [9.198, 9.246, 16.505], [1.046, 10.236, 18.786], [6.236, 8.416, 22.165], [5.771, 2.231, 14.684], [7.383, 3.169, 22.583], [0.979, 8.419, 22.158], [4.365, 3.56, 14.245], [3.568, 10.171, 21.069], [4.939, 10.171, 22.541], [2.598, 0.344, 9.825], [2.124, 10.169, 22.59], [1.513, 1.007, 14.818], [9.466, 6.737, 18.676], [2.511, 10.066, 17.398], [6.272, 10.294, 18.274], [10.186, 6.669, 22.524], [4.939, 6.67, 22.546], [3.498, 1.458, 17.224], [5.292, 8.4, 18.408], [1.383, 8.17, 17.254], [2.797, 6.528, 16.896], [1.478, 5.302, 17.622], [10.302, 4.727, 18.45], [8.816, 3.169, 21.05], [10.186, 1.338, 18.378], [2.452, 1.42, 20.775], [10.227, 4.916, 20.572], [6.158, 1.845, 16.667], [2.454, 8.422, 20.777], [4.978, 4.923, 20.587], [0.942, 2.952, 18.431], [10.183, 10.174, 22.523], [7.698, 1.418, 20.772], [6.408, 8.529, 16.365], [7.263, 10.444, 16.526], [6.616, 1.523, 12.882], [4.657, 9.116, 15.039], [8.714, 1.422, 16.927], [9.098, 7.737, 14.476], [5.055, 7.738, 11.167], [2.594, 3.322, 17.387], [2.801, 1.993, 11.988], [7.4, 3.644, 11.897], [2.973, 10.351, 15.238], [8.01, 6.707, 16.424]]}, "structure_after_r2SCAN": {"cell_angstrom": [10.5, 10.5, 28.0], "elements": "O O O O O Si Si O O O O O O O Si O O Si O O O Si Si Si Si O O Si O O O Si O Si O O O O O O O Si O O O Si O Si O O Si Si O O Si O Si O O Si Si O O O Si O Si O O Si O Si Hf Hf Hf Hf Hf O O O O Hf O O Hf O Hf Hf Hf O O O O Hf O Hf O O O O O O O O O O O O O O O Hf Hf O Hf O Hf O O O Hf O Hf O O O O Hf O Hf O Hf Hf Hf O O O O O O O O O Hf O Sc O O O Sc O Nd O Nd", "tags": "1110111100111110000111101000101100000110110110000100000100101100011000012121212121222121221112221112222122112112122122121111221111112122122122111111111111", "positions_angstrom": [[3.763, 8.356, 13.4], [2.005, 4.594, 12.603], [2.09, 4.209, 10.113], [6.349, 4.383, 5.888], [7.023, 8.949, 9.402], [1.95, 3.426, 11.531], [2.518, 4.623, 14.159], [5.885, 5.275, 11.75], [3.03, 7.819, 6.24], [0.044, 4.913, 8.618], [10.304, 0.475, 9.976], [8.844, 1.561, 12.027], [7.543, 9.901, 11.703], [-0.057, 10.33, 14.028], [3.866, 8.686, 11.859], [4.617, 9.996, 6.408], [5.6, 1.878, 5.894], [1.66, 4.864, 8.674], [2.139, 3.711, 7.642], [2.228, 6.091, 14.758], [7.56, 7.284, 11.421], [9.168, 9.528, 14.623], [2.505, 9.284, 9.478], [7.954, 4.515, 6.152], [6.1, 6.628, 10.974], [3.749, 8.804, 8.589], [10.024, 2.492, 7.574], [2.183, 3.877, 6.021], [6.83, 2.984, 9.899], [4.959, 3.397, 7.967], [7.949, 10.643, 14.151], [9.93, 1.77, 10.83], [3.728, 3.622, 5.591], [8.817, 10.15, 6.288], [9.662, 0.844, 5.556], [1.021, 2.878, 5.426], [1.15, 9.013, 8.587], [0.541, 1.305, 16.286], [6.312, 6.431, 9.359], [2.187, 6.271, 8.079], [0.558, 2.555, 11.699], [3.579, 1.056, 10.944], [5.723, 0.973, 8.367], [9.468, 8.593, 10.163], [2.535, 8.512, 10.905], [6.803, 7.678, 8.439], [1.872, 5.429, 5.613], [10.202, 9.527, 9.07], [5.679, 7.827, 7.27], [4.248, 10.311, 11.739], [5.149, 3.364, 6.34], [10.038, 2.383, 5.946], [9.385, 9.998, 7.789], [8.171, 4.303, 7.767], [5.798, 0.552, 6.784], [4.459, 2.146, 10.219], [9.48, 3.697, 8.516], [8.848, 3.365, 5.406], [7.114, 3.607, 14.386], [4.233, 8.568, 7.075], [7.939, 8.694, 10.732], [9.34, 3.056, 9.996], [7.244, 10.468, 6.405], [8.555, 5.945, 5.635], [9.135, 7.288, 6.355], [1.62, 3.436, 14.911], [5.587, 2.421, 9.113], [8.223, 7.359, 7.714], [0.26, 7.228, 6.532], [1.817, 6.752, 6.568], [8.934, 8.699, 5.553], [7.591, 0.682, 12.65], [0.594, 1.909, 21.829], [4.98, 5.49, 18.139], [3.189, 3.659, 20.744], [9.913, 9.113, 18.128], [8.437, 7.159, 20.721], [6.227, 5.397, 16.47], [2.073, 5.408, 20.448], [3.475, 7.227, 18.509], [7.318, 5.41, 20.436], [7.361, 3.755, 16.759], [4.56, 3.663, 22.217], [7.002, 10.654, 22.254], [5.854, 1.908, 21.84], [8.623, 10.631, 18.619], [3.19, 7.161, 20.741], [4.702, 2.048, 18.162], [8.435, 10.659, 20.72], [1.746, 3.657, 22.265], [5.507, 0.603, 14.724], [6.08, 7.272, 18.257], [3.602, 5.335, 16.719], [5.854, 5.409, 21.837], [9.804, 3.659, 22.196], [0.599, 5.407, 21.831], [8.876, 5.13, 16.454], [5.996, 3.684, 18.371], [3.513, 8.894, 16.547], [4.599, 1.915, 20.259], [4.6, 8.909, 20.257], [7.003, 7.159, 22.252], [1.745, 7.16, 22.258], [3.456, 10.548, 18.632], [7.319, 8.908, 20.433], [9.846, 1.912, 20.239], [3.463, 3.712, 18.686], [8.598, 3.605, 18.567], [9.847, 8.913, 20.241], [8.853, 9.628, 16.278], [0.677, 10.722, 18.486], [5.856, 8.907, 21.836], [5.45, 2.635, 14.354], [7.002, 3.66, 22.254], [0.598, 8.91, 21.828], [4.017, 3.976, 14.154], [3.188, 10.662, 20.74], [4.558, 10.662, 22.212], [2.591, 0.376, 9.834], [1.744, 10.66, 22.261], [1.14, 1.389, 14.488], [9.058, 7.216, 18.332], [2.139, 10.53, 17.094], [5.888, 10.786, 17.973], [9.805, 7.16, 22.195], [4.558, 7.161, 22.217], [3.128, 1.918, 16.914], [4.92, 8.867, 18.118], [1.009, 8.646, 16.955], [2.404, 7.004, 16.584], [1.124, 5.808, 17.396], [9.925, 5.209, 18.128], [8.436, 3.66, 20.721], [9.828, 1.808, 18.045], [2.071, 1.912, 20.446], [9.847, 5.408, 20.243], [5.812, 2.344, 16.328], [2.074, 8.913, 20.448], [4.597, 5.414, 20.258], [0.553, 3.43, 18.074], [9.802, 10.665, 22.194], [7.318, 1.909, 20.442], [6.051, 8.98, 16.122], [6.937, 10.894, 16.265], [6.398, 1.773, 12.599], [4.353, 9.54, 14.828], [8.36, 1.89, 16.589], [8.776, 8.035, 14.304], [5.001, 7.783, 11.176], [2.225, 3.795, 17.082], [2.862, 2.107, 11.999], [7.476, 3.787, 11.872], [2.616, 10.765, 14.908], [7.638, 7.162, 16.244]]}, "notes_on_the_results": {"known_limit": "Where our DFT code holds a lanthanide's 4f shell in the core, it uses pslibrary's PAW files with an added f projector. That projector was set by agreement with VASP, so a repeat in VASP isn't wholly independent. "}, "run_times": ["melt and quench of 2 cells with the learned potential PET-MAD, 64 runs (154 atoms): 2,997 to 4,966 s each on 4 vCPUs (AMD EPYC, Intel Xeon).", "r²SCAN relaxation in our DFT code, 128 runs (154 atoms): 98 to 805 s each on 16 vCPUs (AMD EPYC, Intel Xeon).", "HSE06 single point in our DFT code, 4 runs (154 atoms): 372 to 585 s each on 16 vCPUs (AMD EPYC)."]}